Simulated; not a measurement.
{"formula": "Rb2KNpS4", "space_group": "P2/m", "property": "effective masses", "method": {"name": "r²SCAN+rVV10 without spin–orbit coupling or phonons, as the bare bands' conductivity masses, averaged over each edge's carriers at 300 K", "program": "The DFT code and BoltzTraP2 26.3.1"}, "notes": ["A carrier's mass is the harmonic mean over directions.", "The distance to the next band is the least at one k-point, among the states within 0.1 eV of the edge.", "The moments are held in their order, which a real crystal may have lost at 300 K. Another order, even of nearly the same energy, can halve or double a heavy mass.", "Values are capped at 50 mₑ. A heavier mass is only rough, and the interpolation's noise can make it far too light.", "In reality an actinide's 5f bands are much changed by spin–orbit coupling and by correlation, which are left out, so the figures for any edge that is made of them are only a rough guide.", "The remaining notes are on the crystal's structure and ground state.", "A partly filled 5f shell has several states in r²SCAN, and a calculation can end in one that is up to 0.1 eV per atom above the lowest, with another gap and another ranking of the magnetic orders.", "The ground state's moments on neptunium are the spins alone, without the orbital moments that spin–orbit coupling brings. The real moments on neptunium, and their order, may be quite different, or they may vanish.", "r²SCAN puts the filled 5f levels of neptunium too high and the empty ones too low, so the real gap may be much wider than r²SCAN's.", "With spin–orbit coupling a gap in r²SCAN+rVV10 is usually too narrow, so it needn't be nearer the real one than the gap without.", "r²SCAN+rVV10 can choose the wrong magnetic order, or give one to a crystal that really has none."], "caution": "Some of these results are doubtful; see the notes after them.", "structure": {"cell": {"a": 7.573, "b": 4.174, "c": 7.884, "beta": 108.25}, "sites": [["Rb", "1a", 0, 0, 0], ["Rb", "1e", 0.5, 0.5, 0], ["K", "1f", 0, 0.5, 0.5], ["Np", "1g", 0.5, 0, 0.5], ["S", "2m", 0.2937, 0, 0.6941], ["S", "2n", 0.2996, 0.5, 0.305]], "relaxed_in": "r²SCAN+rVV10", "starting_structure": "a calculated one from the Alexandria database"}, "values": {"electron_mass_mₑ": 6.1, "electron_masses_by_direction_mₑ": {"along b": 3.2, "along [10−1]": 6.4, "at 3° from [101]": 45}, "electron_density_of_states_mass_mₑ": 6.6, "effective_density_of_conduction_states_at_300_K_per_cm3": 4.3e+20, "distance_to_the_next_conduction_band_of_its_spin_eV": 0.02, "hole_mass_mₑ": 3.6, "hole_masses_by_direction_mₑ": {"along b": 1.2, "along [101]": 47, "at 2° from [10−1]": "over 50"}, "hole_density_of_states_mass_mₑ": 5.2, "effective_density_of_valence_states_at_300_K_per_cm3": 3e+20, "distance_to_the_next_valence_band_of_its_spin_eV": 0.29}, "ground_state": {"method": "r²SCAN+rVV10", "program": "dft", "energy_above_hull_meV_per_atom": 61, "magnetic_order": "antiferromagnetic"}, "notes_on_the_results": {"notes": ["Holes: 1.23 mₑ along b, 46.7 along [101] and 4200 at 2° from [10−1], with a harmonic mean of 3.60. Their density-of-states mass, with all bands and valleys, is 5.24 mₑ. At the edge's own wavevector, the next band of its spin lies 0.29 eV lower. Among the states within 0.1 eV of the edge, that vertical distance is no smaller.", "The gap of these bands, 0.84 eV, is well under HSE06's, 1.54, so their edges may be other states than the real ones, or have other shapes.", "The magnetic cell is twice as large as the crystal's primitive cell. That folds the bands, so the next band can be the same one, brought from another wavevector."], "on_the_method": {"known_error": "We have no test on magnets or on bands as narrow as its electrons' and holes', whose masses depend strongly on the functional, and whose real carriers often hop as small polarons."}}, "run_times": {"this_property": ["r²SCAN+rVV10 single point with band energies, 5 runs (16 atoms, 84 k-points, spin-polarised): from 1.7 min (bands at 1 k-point) to 4.2 min (bands at 320 k-points) on 16 vCPUs (Intel Xeon), summing to 15 min.", "BoltzTraP2, band interpolation and Boltzmann transport (16 atoms, 12 bands, 259 irreducible k-points): 5 s on 4 vCPUs (AMD EPYC).", "Together these used 4.0 vCPU-hours."]}}